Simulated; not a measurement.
{"formula": "MnRh2Ir8", "space_group": "C2/m", "property": "magnetocrystalline anisotropy and orbital moments", "method": {"name": "r²SCAN with spin–orbit coupling, in the projected form, by second variation, summed by tetrahedra", "program": "dft", "known_error": "On 20 ferromagnetic metals in our tests, given their measured structures and orders, it had the measured easy direction for 16 and the anisotropy constant within a factor of two for 10, but another order can reverse its sign. r²SCAN has no unique form for spins that can tilt. On 60 random magnets with small cells, in the DFT code but with smearing, older PAW data and coarser k-meshes, the spin–orbit part in its multicollinear form, which we trust less, differed from the projected form's by a median of 21%, and had the other sign for 6. In the projected form, second variation came within 10% of self-consistent runs for 56 of the 58 of those that had both."}, "notes": ["With so heavy an element, second variation can be a third off a self-consistent result.", "The anisotropy is for 0 K, and includes the dipolar energy. We haven't tested the orbital moments against measurements.", "An element's sites are numbered as they come in the structure.", "The remaining notes are on the crystal's structure and ground state.", "r²SCAN can give a metal moments that are too large, or that the real one lacks, and can choose the wrong order."], "caution": "The crystal's structure or ground state is in some doubt; see the notes after the results.", "values": {"anisotropy_constant_MJ_per_m3": 0.66, "anisotropy_energy_meV_per_magnetic_atom": 0.63, "easy_axis": "b", "hard_axis": "[1 0 −0.61]", "direction_is_clear_of_the_k_point_error": true, "spin_magnetisation_T": 0.16, "orbital_moments_μB": {"spins along b": {"Mn": 0.097, "Rh": 0.004, "Ir1": 0.021, "Ir2": 0.021, "Ir3": 0.035, "Ir4": 0.034}, "spins along [0.22 0 1]": {"Mn": 0.086, "Rh": -0.003, "Ir1": 0.006, "Ir2": 0.034, "Ir3": 0.041, "Ir4": 0.053}}}, "structure": {"cell": {"a": 13.796, "b": 3.824, "c": 6.058, "beta": 105.28}, "sites": [["Mn", "2a", 0, 0, 0], ["Rh", "4i", 0.2725, 0, 0.3616], ["Ir", "4i", 0.0905, 0, 0.4553], ["Ir", "4i", 0.1815, 0, 0.9078], ["Ir", "4i", 0.3646, 0, 0.8191], ["Ir", "4i", 0.4553, 0, 0.2716]], "relaxed_in": "r²SCAN", "starting_structure": "a calculated one from the Alexandria database"}, "ground_state": {"method": "r²SCAN", "program": "dft", "energy_above_hull_meV_per_atom": 19, "magnetic_order": "ferromagnetic", "kind_of_order_is_decided_in_this_method": false}, "notes_on_the_results": {"notes": ["Spin–orbit coupling is added to the collinear state by second variation. In r²SCAN the spin moments within atomic spheres are Mn 3.44, Rh −0.19, Ir1 −0.10, Ir2 −0.13, Ir3 −0.11, Ir4 −0.11 μB.", "The easiest direction is b. Spins along [0.22 0 1] cost 0.63 meV per magnetic atom more, and along [1 0 −0.61], the hardest, 2.22. The barrier between the first two is K = 0.66 MJ/m³, to within about 0.13 from the k-points and how they are summed.", "In meV per magnetic atom, the energy along [0.22 0 1] less that along b is made of +0.60 from spin–orbit coupling in second variation with smearing, +0.00 from removing the smearing and +0.03 from the dipolar fields between the atoms (without a sample's shape). Half the change in each element's spin–orbit energy is Mn +0.05, Rh −0.20, Ir +0.58. That splits what two elements cause together equally between them, and would add up to the first part if second order were exact.", "Orbital moments are means over a site's atoms, projected on orthogonalised (Löwdin) atomic orbitals, in second variation, and positive where parallel to the atom's spin.", "The anisotropy field 2|K|/M would be 10.3 T and the hardness 5.65, but no field, magnetic hardness or energy product is given as a value where μ₀M is under 0.2 T.", "The dipolar part is summed over the spin density of the run without spin–orbit coupling. It leaves out each atom's field on itself, taking an atom to be all the points that lie nearest to it.", "In its projected form, r²SCAN sees the spin density only along the direction that is being tested, so a tilt of the spins away from that direction has no exchange field.", "The finest k-mesh has 7,290 points. The directions' energies are summed on it by tetrahedra, which have no smearing but converge more slowly with the k-mesh. The density, the spin and orbital moments and the elements' shares have a Gaussian smearing of 0.1 eV. The PAW data and the cutoff, of 627 eV, are the defaults of the DFT code.", "The remaining notes are on the crystal's structure and ground state.", "The magnetic order is undecided, since the lowest states are too close to rank with confidence."]}, "run_times": {"this_property": ["r²SCAN single point (11 atoms, 270 k-points, spin-polarised): 56 s on 8 vCPUs (Intel Xeon).", "NumPy and SciPy, dipolar sum over the spin density: 8 s on 8 vCPUs (Intel Xeon).", "r²SCAN single point with force-theorem magnetic anisotropy, continued from the converged state, 2 runs (11 atoms, 270 k-points, spin-polarised): 8.6 min (2,160-point k-mesh for the non-self-consistent bands) and 19 min (7,290-point k-mesh for the non-self-consistent bands) on 8 vCPUs (Intel Xeon).", "Together these used 3.9 vCPU-hours."]}}